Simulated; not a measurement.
{"formula": "SrO", "space_group": "Fm-3m", "property": "dielectric response", "method": {"name": "r²SCAN perturbation theory, at 0 K", "program": "dft", "known_error": "In our tests against measurements, in r²SCAN, electronic permittivities of main-group and closed-shell compounds were typically 4% too high (65 crystals), and static ones under 20 were 4% off (85, mostly measured at room temperature)."}, "notes": ["The indices and the reflectance, at normal incidence, hold well below the gap and above the vibrations, and the polarisability is by Clausius and Mossotti's relation.", "The listed frequencies are harmonic, at Γ and transverse, with each degenerate set given once. Stability away from Γ wasn't calculated.", "The remaining notes are on the crystal's structure and ground state.", "The gap in r²SCAN is typically 20 to 30% too narrow, by our tests."], "caution": "The crystal's structure or ground state is in some doubt; see the notes after the results.", "structure": {"cell": {"a": 5.16}, "sites": [["Sr", "4a", 0, 0, 0], ["O", "4b", 0.5, 0.5, 0.5]], "relaxed_in": "r²SCAN", "starting_structure": "a measured one from the Crystallography Open Database"}, "values": {"static_permittivity": 17.0, "electronic_permittivity": 3.52, "ionic_permittivity": 13.5, "refractive_index": 1.88, "principal_refractive_indices": [1.875, 1.875, 1.875], "birefringence": 0.0, "reflectance_below_the_gap": 0.093, "electronic_polarisability_Å3_per_formula_unit": 3.74, "static_permittivity_tensor": [[17.0, 0, 0], [0, 17.0, 0], [0, 0, 17.0]], "electronic_permittivity_tensor": [[3.52, 0, 0], [0, 3.52, 0], [0, 0, 3.52]], "born_charges_e": [{"site": "Sr", "mean": 2.41}, {"site": "O", "mean": -2.41}], "infrared_active_frequencies_cm-1": [214], "permittivity_that_each_adds": [13.5], "other_optical_frequencies_cm-1": [], "highest_polar_longitudinal_frequency_cm-1": 470}, "measured": ["The measured highest zone-centre phonon that isn't an LO mode is 224 cm⁻¹ (quoted by Rakesh Roshan et al., arXiv:2110.13857, 2021).", "The measured static permittivity is 13.3, at 273 K, by dielectric measurement at 2 MHz (quoted by Young and Frederikse, Journal of Physical and Chemical Reference Data, 1973).", "The measured electronic permittivity is 3.46 (quoted on the web site homepages.ucl.ac.uk).", "The measured refractive index is 1.869, for light of 600 nm (quoted by Solovev et al., arXiv:2609.17290, 2026).", "A measured frequency includes anharmonicity, which a harmonic one leaves out, and a mode that the measurement doesn't see can lie higher.", "A static permittivity can change greatly with temperature where a phonon is soft.", "An index that is measured with visible or near-infrared light lies above its long-wavelength limit, and the more so the nearer the light is to the gap.", "Measured: electronic permittivity 3.31 (square of refractive index, labelled sodium D line).", "Measured: electronic permittivity 3.31 (square of refractive index).", "Measured: electronic permittivity 3.3 (rock salt).", "Measured: highest zone-centre phonon 227 cm⁻¹ (infrared dielectric response).", "Measured: highest zone-centre phonon 224.2 cm⁻¹ (TO mode).", "Measured: refractive index 1.87 (average index).", "Measured: refractive index 1.87 (at 589.3 nm, 293 K).", "Measured: static permittivity 13.3 (273 K, at 2 MHz).", "Measured: zone-centre LO phonon 487 cm⁻¹ (cubic).", "Measured: zone-centre LO phonon 472 cm⁻¹.", "Measured: zone-centre LO phonon 487 cm⁻¹ (approximate, from high-frequency cut-off, second-order Raman)."], "ground_state": {"method": "r²SCAN", "program": "dft", "energy_above_hull_meV_per_atom": 0, "magnetic_order": "none"}, "notes_on_the_results": {"notes": ["The ions' part of the static permittivity comes from the vibration at 214 cm⁻¹, whose kinetic energy is 85% O and 15% Sr.", "The structure's symmetry forbids piezoelectricity.", "The remaining notes are on the crystal's structure and ground state.", "Learned potentials relaxed some other structures of this formula and put them higher, and DFT didn't calculate them, so one may still be lower."]}, "run_times": {"this_property": ["r²SCAN DFPT Γ-point phonons, permittivity and Born charges with their ground state (2 atoms, 7×7×7 k-mesh, 8×8×8 k-mesh for the field's response in a reduced basis): 12 s on 4 vCPUs (Intel Xeon)."]}}